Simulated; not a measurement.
{"series": "The Σ7 (21-30)[0001] symmetric tilt boundary in hcp crystals", "what_changes": "the crystal", "about": "These values are gathered from the members' own records, and the series may have further members that aren't given here. A pair of members is compared in the methods that have both. The methods disagree on it if two put it in opposite orders, each by more than any stated margin, and it's otherwise too close to tell if one is within that margin. Signs are counted likewise. A percentage is null where the mean size is within the margin. Agreement between methods doesn't show that they're right.", "quantities": [{"quantity": "the boundary's energy, in J/m²", "methods_and_checks": [{"for": ["Co"], "about": "DFT at 0 K in the DFT code, on the lowest form that a search with potentials found, but for any that was set aside. The parted faces keep the boundary's repeat, with no larger reconstruction, and may keep part of the boundary. This sort missed its lab check, of clean boundaries in metals. The median of three of our higher-energy boundaries stood for a polycrystal. The energies were measured hot, and ours are at 0 K. Works of separation are unchecked."}, {"for": ["Hf", "Os", "Re", "Ru", "Ti", "Zr"], "about": "DFT at 0 K in the DFT code, on the lowest form that a search with potentials found, but for any that was set aside. r²SCAN relaxed it, and PBEsol and RPBE are single points, scaled to their own bulk volumes. The parted faces keep the boundary's repeat, with no larger reconstruction, and may keep part of the boundary. This sort missed its lab check, of clean boundaries in metals. The median of three of our higher-energy boundaries stood for a polycrystal. The energies were measured hot, and ours are at 0 K. Works of separation are unchecked."}], "members": [{"member": "Co"}, {"member": "Hf", "note": "With all its atoms free, the cleaved cell's thin grains or its second boundary changed, and r²SCAN's work of separation was 3.29 J/m². So the half of it around that boundary was held, which can leave the work a few per cent high. The grains are distorted even in their middles (an atom's neighbours lie up to 0.14 Å from their places), so the two boundaries interact. ", "r²SCAN": 0.731, "PBEsol": 0.694, "RPBE": 0.687}, {"member": "Os", "r²SCAN": 2.336, "PBEsol": 2.471, "RPBE": 2.166}, {"member": "Re", "note": "With all its atoms free, the cleaved cell's thin grains or its second boundary changed, and r²SCAN's work of separation was 3.51 J/m². So the half of it around that boundary was held, which can leave the work a few per cent high. ", "r²SCAN": 1.596, "PBEsol": 1.695, "RPBE": 1.52}, {"member": "Ru", "r²SCAN": 1.841, "PBEsol": 1.959, "RPBE": 1.676}, {"member": "Ti", "note": "In our r²SCAN single points the ω phase lies about 15 meV an atom below hcp, so an ω-like core would be favoured. Few or none of the search's random starts led straight to this form, so a lower one may well exist. With all its atoms free, the cleaved cell's thin grains or its second boundary changed, and r²SCAN's work of separation was 3.14 J/m². So the half of it around that boundary was held, which can leave the work a few per cent high. The grains are distorted even in their middles (an atom's neighbours lie up to 0.18 Å from their places), so the two boundaries interact. 59% of the cell's atoms fit neither grain, so this is a wide layer, perhaps of another phase, whose energy needn't be a sharp boundary's and may depend on the cell.", "r²SCAN": 0.486, "PBEsol": 0.517, "RPBE": 0.553}, {"member": "Zr", "note": "In our r²SCAN single points the ω phase lies about 15 meV an atom below hcp, so an ω-like core would be favoured. Few or none of the search's random starts led straight to this form, so a lower one may well exist. With all its atoms free, the cleaved cell's thin grains or its second boundary changed, and r²SCAN's work of separation was 2.61 J/m². So the half of it around that boundary was held, which can leave the work a few per cent high. The grains are distorted even in their middles (an atom's neighbours lie up to 0.22 Å from their places), so the two boundaries interact. ", "r²SCAN": 0.507, "PBEsol": 0.462, "RPBE": 0.485}]}, {"quantity": "the work of separation, in J/m²", "methods_and_checks": [{"for": ["Co"], "about": "DFT at 0 K in the DFT code, on the lowest form that a search with potentials found, but for any that was set aside. The parted faces keep the boundary's repeat, with no larger reconstruction, and may keep part of the boundary. This sort missed its lab check, of clean boundaries in metals. The median of three of our higher-energy boundaries stood for a polycrystal. The energies were measured hot, and ours are at 0 K. Works of separation are unchecked."}, {"for": ["Hf", "Os", "Re", "Ru", "Ti", "Zr"], "about": "DFT at 0 K in the DFT code, on the lowest form that a search with potentials found, but for any that was set aside. r²SCAN relaxed it, and PBEsol and RPBE are single points, scaled to their own bulk volumes. The parted faces keep the boundary's repeat, with no larger reconstruction, and may keep part of the boundary. This sort missed its lab check, of clean boundaries in metals. The median of three of our higher-energy boundaries stood for a polycrystal. The energies were measured hot, and ours are at 0 K. Works of separation are unchecked."}], "members": [{"member": "Co"}, {"member": "Hf", "note": "With all its atoms free, the cleaved cell's thin grains or its second boundary changed, and r²SCAN's work of separation was 3.29 J/m². So the half of it around that boundary was held, which can leave the work a few per cent high. The grains are distorted even in their middles (an atom's neighbours lie up to 0.14 Å from their places), so the two boundaries interact. ", "r²SCAN": 3.47, "PBEsol": 3.57, "RPBE": 2.94}, {"member": "Os", "r²SCAN": 6.14, "PBEsol": 6.48, "RPBE": 5.31}, {"member": "Re", "note": "With all its atoms free, the cleaved cell's thin grains or its second boundary changed, and r²SCAN's work of separation was 3.51 J/m². So the half of it around that boundary was held, which can leave the work a few per cent high. ", "r²SCAN": 5.44, "PBEsol": 5.84, "RPBE": 4.75}, {"member": "Ru", "r²SCAN": 5.22, "PBEsol": 5.75, "RPBE": 4.49}, {"member": "Ti", "note": "In our r²SCAN single points the ω phase lies about 15 meV an atom below hcp, so an ω-like core would be favoured. Few or none of the search's random starts led straight to this form, so a lower one may well exist. With all its atoms free, the cleaved cell's thin grains or its second boundary changed, and r²SCAN's work of separation was 3.14 J/m². So the half of it around that boundary was held, which can leave the work a few per cent high. The grains are distorted even in their middles (an atom's neighbours lie up to 0.18 Å from their places), so the two boundaries interact. 59% of the cell's atoms fit neither grain, so this is a wide layer, perhaps of another phase, whose energy needn't be a sharp boundary's and may depend on the cell.", "r²SCAN": 3.62, "PBEsol": 3.96, "RPBE": 3.18}, {"member": "Zr", "note": "In our r²SCAN single points the ω phase lies about 15 meV an atom below hcp, so an ω-like core would be favoured. Few or none of the search's random starts led straight to this form, so a lower one may well exist. With all its atoms free, the cleaved cell's thin grains or its second boundary changed, and r²SCAN's work of separation was 2.61 J/m². So the half of it around that boundary was held, which can leave the work a few per cent high. The grains are distorted even in their middles (an atom's neighbours lie up to 0.22 Å from their places), so the two boundaries interact. ", "r²SCAN": 3.18, "PBEsol": 3.4, "RPBE": 2.76}]}, {"quantity": "the excess volume, in Å³/Å²", "methods_and_checks": [{"for": ["Co"], "about": "DFT at 0 K in the DFT code, on the lowest form that a search with potentials found, but for any that was set aside. The parted faces keep the boundary's repeat, with no larger reconstruction, and may keep part of the boundary. This sort missed its lab check, of clean boundaries in metals. The median of three of our higher-energy boundaries stood for a polycrystal. The energies were measured hot, and ours are at 0 K. Works of separation are unchecked."}, {"for": ["Hf", "Os", "Re", "Ru", "Ti", "Zr"], "about": "DFT at 0 K in the DFT code, on the lowest form that a search with potentials found, but for any that was set aside. r²SCAN relaxed it, and PBEsol and RPBE are single points, scaled to their own bulk volumes. The parted faces keep the boundary's repeat, with no larger reconstruction, and may keep part of the boundary. This sort missed its lab check, of clean boundaries in metals. The median of three of our higher-energy boundaries stood for a polycrystal. The energies were measured hot, and ours are at 0 K. Works of separation are unchecked."}], "members": [{"member": "Co"}, {"member": "Hf", "note": "With all its atoms free, the cleaved cell's thin grains or its second boundary changed, and r²SCAN's work of separation was 3.29 J/m². So the half of it around that boundary was held, which can leave the work a few per cent high. The grains are distorted even in their middles (an atom's neighbours lie up to 0.14 Å from their places), so the two boundaries interact. ", "r²SCAN": 0.06}, {"member": "Os", "r²SCAN": 0.27}, {"member": "Re", "note": "With all its atoms free, the cleaved cell's thin grains or its second boundary changed, and r²SCAN's work of separation was 3.51 J/m². So the half of it around that boundary was held, which can leave the work a few per cent high. ", "r²SCAN": 0.17}, {"member": "Ru", "r²SCAN": 0.29}, {"member": "Ti", "note": "In our r²SCAN single points the ω phase lies about 15 meV an atom below hcp, so an ω-like core would be favoured. Few or none of the search's random starts led straight to this form, so a lower one may well exist. With all its atoms free, the cleaved cell's thin grains or its second boundary changed, and r²SCAN's work of separation was 3.14 J/m². So the half of it around that boundary was held, which can leave the work a few per cent high. The grains are distorted even in their middles (an atom's neighbours lie up to 0.18 Å from their places), so the two boundaries interact. 59% of the cell's atoms fit neither grain, so this is a wide layer, perhaps of another phase, whose energy needn't be a sharp boundary's and may depend on the cell.", "r²SCAN": -0.04}, {"member": "Zr", "note": "In our r²SCAN single points the ω phase lies about 15 meV an atom below hcp, so an ω-like core would be favoured. Few or none of the search's random starts led straight to this form, so a lower one may well exist. With all its atoms free, the cleaved cell's thin grains or its second boundary changed, and r²SCAN's work of separation was 2.61 J/m². So the half of it around that boundary was held, which can leave the work a few per cent high. The grains are distorted even in their middles (an atom's neighbours lie up to 0.22 Å from their places), so the two boundaries interact. ", "r²SCAN": 0.02}]}]}